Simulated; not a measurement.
{"formula": "Ta2W5Mo", "space_group": "Pbam", "property": "plasma frequency and Fermi velocity", "method": {"name": "r²SCAN", "program": "The DFT code and BoltzTraP2 26.3.1", "known_error": "In our tests on 28 metals, its plasma frequencies missed the measured ones by 13% in the median and were mostly too high, most of all in the magnets Fe and FeSn, at 1.7 and 2.6 times the measured."}, "notes": ["BoltzTraP2 interpolated the bands from 2386 irreducible k-points. The sums over the Fermi surface are at 300 K, without spin–orbit coupling. The plasma frequency is Drude's, unscreened. All electrons are taken to have one mean free path λ, which isn't calculated. Correlations that make electrons heavier are left out."], "structure": {"cell": {"a": 6.391, "b": 12.768, "c": 3.193}, "sites": [["Ta", "4g", 0.2474, 0.3757, 0], ["W", "2b", 0, 0, 0.5], ["W", "4g", 0.2488, 0.1252, 0], ["W", "4h", 0.002, 0.7505, 0.5], ["Mo", "2d", 0, 0.5, 0.5]], "relaxed_in": "r²SCAN", "starting_structure": "a calculated one from the Alexandria database"}, "values": {"plasma_frequency_eV": 6.1, "rms_fermi_velocity_1e5_m_per_s": 8.09, "resistivity_times_mean_free_path_1e-16_ohm_m2": 11.9, "lowest_plasma_frequency_eV": 5.59, "highest_plasma_frequency_eV": 6.4, "resistivity_times_mean_free_path_along_best_axis_1e-16_ohm_m2": 10.8, "resistivity_times_mean_free_path_along_worst_axis_1e-16_ohm_m2": 14.3}, "ground_state": {"method": "r²SCAN", "program": "dft", "energy_above_hull_meV_per_atom": 13, "magnetic_order": "none"}, "notes_on_the_results": {"notes": ["The plasma frequency is 6.40 eV along c, 6.27 along a and 5.59 along b, with a root mean square of 6.10. On their own k-mesh, these sums have 0.35 states per eV and atom at the Fermi level.", "The resistivity times λ is 10.8 × 10⁻¹⁶ Ω m² along c, 11.2 along a and 14.3 along b, with a harmonic mean of 11.9."]}, "run_times": {"this_property": ["r²SCAN single point with band energies, 12 runs (16 atoms, 180 k-points): from 17 s (bands at 320 k-points) to 2.6 min (bands at 795 k-points) on 16 vCPUs, summing to 9.7 min.", "BoltzTraP2, band interpolation and Boltzmann transport, 5 runs (16 atoms): from 8 s (13 bands, 64 irreducible k-points) to 43 s (14 bands, 2,386 irreducible k-points) on 4 vCPUs (AMD EPYC), summing to 82 s.", "Together these used 2.7 vCPU-hours."]}}